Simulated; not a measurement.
{"formula": "La2FeGa2Ge4", "space_group": "I4/mmm", "property": "orbital make-up of the electronic states", "method": {"name": "r²SCAN, with Löwdin's projections of the states", "program": "our DFT code", "known_error": "In our tests on 61 crystals, our DFT code and VASP agreed within 0.05 eV on a centre and 1 point on a share nine times in ten, but another choice of orbitals often changes a share by 10 to 60% of itself, and typically moves a centre by 0.1 eV, or by 0.3 for an early metal's d and 0.7 for a metal's p."}, "notes": ["Our DFT code projects the states on free atoms' orbitals, made orthogonal by Löwdin's method, and our own script averages over energy, so counts and shares are approximate.", "A shell's centre is the mean energy of the middle 80% of its filled states, over all its element's atoms, and its marks are the means around their 10% and 90% points. Its count includes its share of the bonds, so a formally empty shell has one too.", "Energies are from the Fermi level, and states are counted down to −12 eV, or −17 for La 5d, Ga 4s, Ga 4p, Ge 4s and Ge 4p. A shell may have gaps between its marks, so its centre is a mean and needn't be a level. Weight in a distant band can pull a mark far out, and the centre too.", "Densities of states are of both spins, and are converged to about 5%, except beside narrow peaks and in dips. Those at the Fermi level are averaged over about 0.1 eV, so beside a steep edge they take in its tail.", "The rest of the states lies in shells that aren't named, such as most elements' outer s, or in no orbital, as between the atoms. Most metals' empty p shells aren't projected on, so their neighbours' counts and shares take in part of that weight.", "The d shell of La is wide enough to take in part of the neighbours' states, so its weight in the filled states and at the Fermi level can be too high.", "The f shell of La is empty in the free atom, so its count is mixed in from other states, and its weight in the filled states and at the Fermi level depends much on the projection.", "The remaining notes are on the crystal's structure and ground state.", "r²SCAN puts the magnetic metals Cr, Fe and Co too low in energy beside many of their compounds, so one that has been made can seem unstable, most of all where that element is among its competing phases.", "r²SCAN can give a metal moments that are too large, or that the real one lacks, and can choose the wrong order."], "caution": "The crystal's structure or ground state is in some doubt; see the notes after the results.", "structure": {"cell": {"a": 6.361, "c": 8.967}, "sites": [["La", "4d", 0, 0.5, 0.25], ["Fe", "2a", 0, 0, 0], ["Ga", "4e", 0, 0, 0.2862], ["Ge", "8h", 0.284, 0.284, 0]], "relaxed_in": "r²SCAN", "starting_structure": "a calculated one from the Alexandria database"}, "values": {"filled_shells": {"La 5d": {"electrons_per_atom": 2.3, "centre_eV": -3.28, "lower_mark_eV": -8.3, "upper_mark_eV": -0.7}, "La 4f": {"electrons_per_atom": 0.2, "centre_eV": -1.56, "lower_mark_eV": -5.2, "upper_mark_eV": -0.2}, "Fe 3d": {"electrons_per_atom": 6.7, "centre_eV": -2.9, "lower_mark_eV": -4.3, "upper_mark_eV": -0.6}, "Ga 4s": {"electrons_per_atom": 1.2, "centre_eV": -6.23, "lower_mark_eV": -9.6, "upper_mark_eV": -2.3}, "Ga 4p": {"electrons_per_atom": 1.9, "centre_eV": -3.64, "lower_mark_eV": -9.9, "upper_mark_eV": -0.9}, "Ge 4s": {"electrons_per_atom": 1.4, "centre_eV": -8.58, "lower_mark_eV": -11.6, "upper_mark_eV": -4.0}, "Ge 4p": {"electrons_per_atom": 2.6, "centre_eV": -3.41, "lower_mark_eV": -7.7, "upper_mark_eV": -1.1}}, "states_at_the_fermi_level_per_eV_per_atom": 0.45, "mean_states_per_eV_per_atom_in_ranges_from_the_fermi_level": {"−1.5 to 0 eV": 0.42, "−0.3 to 0 eV": 0.41, "0 to 0.3 eV": 0.49, "0 to 1.5 eV": 0.61}, "shares_at_the_fermi_level_percent": {"Fe 3d": 29, "Ge 4p": 26, "La 5d": 17, "Ga 4p": 9, "La 4f": 8, "Ge 4s": 5, "Ga 4s": 3, "the rest": 4}, "states_at_the_fermi_level_per_eV_per_atom_of_its_element": {"La 5d": 0.34, "La 4f": 0.16, "Fe 3d": 1.19, "Ga 4s": 0.055, "Ga 4p": 0.18, "Ge 4s": 0.046, "Ge 4p": 0.26}}, "ground_state": {"method": "r²SCAN", "program": "our DFT code", "energy_above_hull_meV_per_atom": 111, "magnetic_order": "antiferromagnetic"}, "notes_on_the_results": {"notes": ["Within 1.5 eV of the Fermi level the density of states, per eV and atom and averaged over about 0.1 eV, is highest (0.73) at +0.75 eV. Within 1.5 eV of the Fermi level it is lowest (0.36) at −0.35 eV.", "The remaining notes are on the crystal's structure and ground state.", "In its magnetic order, a distortion strains the crystal by up to 0.3%, which is averaged out in the structure that is given."]}, "run_times": {"this_property": ["Our DFT code, r²SCAN single point with density of states (18 atoms, 144 k-points, 968-point k-mesh for the density of states, spin-polarised): 1.8 min on 16 vCPUs (AMD EPYC)."]}}